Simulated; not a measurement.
{"formula": "EuCd2As2", "space_group": "P-3m1", "property": "orbital make-up of the electronic states", "method": {"name": "r²SCAN+rVV10, with Löwdin's projections of the states", "program": "our DFT code", "known_error": "In our tests on 61 crystals, our DFT code and VASP agreed within 0.05 eV on a centre and 1 point on a share nine times in ten, but another choice of orbitals often changes a share by 10 to 60% of itself, and typically moves a centre by 0.1 eV, or by 0.3 for an early metal's d and 0.7 for a metal's p."}, "notes": ["Our DFT code projects the states on free atoms' orbitals, made orthogonal by Löwdin's method, and our own script averages over energy, so counts and shares are approximate.", "A shell's centre is the mean energy of the middle 80% of its filled states, over all its element's atoms, and its marks are the means around their 10% and 90% points. Its count includes its share of the bonds, so a formally empty shell has one too.", "In our tests against measurement (in arXiv:1505.05245 and arXiv:2007.11150), r²SCAN put the d states of Zn and Cd 1.6 to 3.2 eV too high.", "Energies are from the Fermi level, and states are counted down to −12 eV, or −17 for Eu 5d, Cd 4d, As 4s and As 4p. A shell may have gaps between its marks, so its centre is a mean and needn't be a level. Weight in a distant band can pull a mark far out, and the centre too.", "Densities of states are of both spins, and are converged to about 5%, except beside narrow peaks and in dips. Those at the Fermi level are averaged over about 0.1 eV, so beside a steep edge they take in its tail.", "The rest of the states lies in shells that aren't named, such as most elements' outer s, or in no orbital, as between the atoms. Most metals' empty p shells aren't projected on, so their neighbours' counts and shares take in part of that weight.", "The d shell of Eu is wide enough to take in part of the neighbours' states, so its weight in the filled states and at the Fermi level can be too high.", "These states are calculated without spin–orbit coupling, which would split Eu 4f.", "The remaining notes are on the crystal's structure and ground state.", "r²SCAN can make the volume of a compound of divalent Eu 5% too small."], "caution": "The crystal's structure or ground state is in some doubt; see the notes after the results.", "structure": {"cell": {"a": 4.44, "c": 7.215}, "sites": [["Eu", "1a", 0, 0, 0], ["Cd", "2d", "1/3", "2/3", 0.3651], ["As", "2d", "1/3", "2/3", 0.757]], "relaxed_in": "r²SCAN+rVV10", "starting_structure": "a calculated one from the Materials Project"}, "values": {"filled_shells": {"Eu 5d": {"electrons_per_atom": 1.6, "centre_eV": null, "lower_mark_eV": null, "upper_mark_eV": -1.9}, "Eu 4f": {"electrons_per_atom": 6.9, "centre_eV": -0.39, "lower_mark_eV": -0.5, "upper_mark_eV": -0.3}, "Cd 4d": {"electrons_per_atom": 10.0, "centre_eV": -9.87, "lower_mark_eV": -10.3, "upper_mark_eV": -9.4}, "As 4s": {"electrons_per_atom": 1.6, "centre_eV": -11.68, "lower_mark_eV": -12.4, "upper_mark_eV": -7.7}, "As 4p": {"electrons_per_atom": 4.3, "centre_eV": -3.38, "lower_mark_eV": -5.9, "upper_mark_eV": -2.0}}, "states_at_the_fermi_level_per_eV_per_atom": 0.04, "mean_states_per_eV_per_atom_in_ranges_from_the_fermi_level": {"−1.5 to 0 eV": 0.95, "−0.3 to 0 eV": 0.46, "0 to 0.3 eV": 0.036, "0 to 1.5 eV": 0.37}, "shares_at_the_fermi_level_percent": {"Eu 4f": 65, "As 4p": 17, "Eu 5d": 3, "As 4s": 3, "Cd 4d": 1, "the rest": 11}, "states_at_the_fermi_level_per_eV_per_atom_of_its_element": {"Eu 5d": 0.007, "Eu 4f": 0.13, "Cd 4d": 0.001, "As 4s": 0.003, "As 4p": 0.017}}, "ground_state": {"method": "r²SCAN+rVV10", "program": "our DFT code", "energy_above_hull_meV_per_atom": 0, "magnetic_order": "ferromagnetic", "kind_of_order_is_decided_in_this_method": false}, "notes_on_the_results": {"notes": ["Part of Eu 5d lies far down, among the s bands, which pull its lower mark down to −11.9 eV, and can pull its centre too, which comes out at −4.74 eV, so neither is given as a value.", "Within 1.5 eV of the Fermi level the density of states, per eV and atom and averaged over about 0.1 eV, is highest (6.26) at −0.40 eV. It stays above half of that from −0.47 to −0.28 eV. Unaveraged, it is under 0.002, as in a gap or a very light band, from about −1.05 to −0.55 eV.", "The remaining notes are on the crystal's structure and ground state.", "The magnetic order is undecided, since the lowest states are too close to rank with confidence.", "r²SCAN puts europium's filled 4f states too high, which often closes a gap, and then makes its magnetic order unreliable. In that functional the crystal's electrons nearly fill whole bands, so the real one may well be a semiconductor.", "r²SCAN+rVV10 can choose the wrong magnetic order in a metal."]}, "run_times": {"this_property": ["Our DFT code, r²SCAN+rVV10 single point with density of states (5 atoms, 405 k-points, 2,601-point k-mesh for the density of states, spin-polarised): 25 s on 16 vCPUs (AMD EPYC)."]}}